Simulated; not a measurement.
{"formula": "YRhAs", "space_group": "Pnma", "property": "optical response and colour of a metal", "method": {"name": "r²SCAN", "program": "dft", "known_error": "In our tests on 21 metals, its reflectance near 633 nm missed the measured one by 4 percentage points in the median, but by 19 to 28 in copper, TiN and AuAl₂, and in an earlier test by 38 in VN."}, "notes": ["The spectrum is that of independent particles, without local fields or spin–orbit coupling. The free electrons' damping isn't calculated, but taken as 0.1 eV. The transitions between bands are smeared by 0.1 eV, and their lifetimes, which would smooth peaks and dips, are left out.", "A reflectance is a flat surface's at normal incidence, and the colour is that of its mirror reflection in daylight. They and ε are means over polarisations. The film is free-standing and has that mean ε, and the sunlight is AM1.5G. The sphere is far smaller than the wavelength, and a value for a range is a mean over photon energy.", "The lowest plasmon is taken as the first energy at which ε₁ rises through zero with an ε₂ under 2, or under 5 if that zero is sharp. The strongest peak of energy loss can lie far higher. Over 8 eV ε₁ often grazes zero, so the plasmon can be many eV wide, and another zero could have counted. Its energy hasn't been tested against measurement."], "caution": "The crystal's structure or ground state is in some doubt; see the notes after the results.", "structure": {"cell": {"a": 6.87, "b": 4.154, "c": 7.736}, "sites": [["Y", "4c", 0.0208, 0.25, 0.1893], ["Rh", "4c", 0.1514, 0.25, 0.5622], ["As", "4c", 0.2741, 0.25, 0.8863]], "relaxed_in": "r²SCAN", "starting_structure": "a calculated one from the Open Quantum Materials Database"}, "values": {"unscreened_plasma_energy_of_free_electrons_eV": 2.77, "least_unscreened_plasma_energy_over_polarisations_eV": 2.01, "polarisation_of_plasmon_and_onset": "along b", "lowest_plasmon_eV": 17.97, "interband_onset_eV": null, "reflectance_percent": {"450 nm": 42, "550 nm": 44, "633 nm": 43, "650 nm": 43}, "permittivity_at_633_nm": {"ε1": 7.2, "ε2": 15}, "interband_ε2": {"0.5 eV": 33, "0.75 eV": 17, "1 eV": 14, "1.25 eV": 13, "1.5 eV": 18, "2 eV": 14, "3 eV": 13, "5 eV": 8.1}, "colour_CIELAB": {"L*": 72, "a*": -2, "b*": 1, "C*": 2}, "sunlight_absorbed_by_an_opaque_piece_percent": 54, "daylight_through_a_10_nm_film_percent": 29, "width_of_hyperbolic_range_eV": 0.0, "absorption_of_a_small_sphere_in_water_um2_per_um3": {"400 to 700 nm": 13, "700 to 1350 nm": 5.4}, "mean_interband_ε2_from_800_to_2500_nm": 17}, "ground_state": {"method": "r²SCAN", "program": "dft", "energy_above_hull_meV_per_atom": 41, "magnetic_order": "none"}, "notes_on_the_results": {"notes": ["The free electrons' plasma energy is 2.77 eV (3.0 along a, 3.2 along b and 2.0 along c). The plasmon is given for light polarised along b, where the crystal conducts best. That polarisation's ε₁ first rises through zero at 0.79 eV, but with an ε₂ of 12 that is too damped to count as a plasmon. The lowest zero that is sharp, or has little loss, is the plasmon at 17.97 eV.", "Up to 8 eV, the mean ε₂ of the transitions between bands has a local peak of 19 at 1.6 eV. For light polarised along b, the ε₂ of the transitions between bands is already over 1 at 0.3 eV, the lowest energy that is looked at, so no onset is given. A clear window, in which it stays under 1 just above the plasmon, is looked for only where the plasmon lies under 5 eV.", "At 633 nm, by axis, ε is 5.3 + 15i along a, 7.1 + 11i along b and 9.2 + 18i along c. Depending on the polarisation, it reflects 44% along a, 37% along b and 47% along c, a contrast of 10 points.", "The absorption of a small sphere of it in water has no strong, clear peak between 0.5 and 5 eV, but rises to 50 μm² per μm³ by 5 eV. The sphere's plasmon needs ε₁ near −3.5 and a small ε₂.", "From 4.65 eV to 5.28 eV, ε₁ is negative for one polarisation and positive for another, and that is the widest of several such stretches. But to count as hyperbolic it has to be larger in size than ε₂ in both, and no such range is 0.05 eV wide. Within that stretch it comes nearest at 5.04 eV, where ε is −1.7 + 8.1i along a, 2.8 + 7.3i along b and 1.3 + 8.2i along c.", "The remaining notes are on the crystal's structure and ground state.", "Learned potentials relaxed some other structures of this formula and put them higher, and DFT didn't calculate them, so one may still be lower."]}, "run_times": {"this_property": ["r²SCAN single point with independent-particle optics (12 atoms, 280 k-points, 140-point k-mesh for the optics, 193 bands, k·p interpolation between the k-points): 94 s on 4 vCPUs (AMD EPYC)."]}}